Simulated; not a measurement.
{"formula": "HgAl2Se4", "space_group": "I-4", "property": "Bader charges", "method": {"name": "r²SCAN, with Bader's analysis of the density", "program": "our DFT code", "known_error": "In our tests on over 100 crystals, our DFT code's and VASP's mean charges of an element differed by 0.01 e in the median, and by about 0.3 e at most, in perchlorates, where our DFT code's match a calculation with all the electrons."}, "notes": ["A Bader charge is not an oxidation state: in a salt it's usually smaller, and in an alloy it also counts how the atoms share the space.", "Our own script averages the atoms' charges, and gives any maximum of the density on a bond between two like atoms of a non-metal or metalloid to those atoms.", "The values leave out spin–orbit coupling.", "The remaining notes are on the crystal's structure and ground state.", "The gap in r²SCAN is typically 20 to 30% too narrow, by our tests.", "With spin–orbit coupling a gap in r²SCAN is usually too narrow, so it needn't be nearer the real one than the gap without."], "caution": "The crystal's structure or ground state is in some doubt; see the notes after the results.", "structure": {"cell": {"a": 5.811, "c": 10.819}, "sites": [["Hg", "2a", 0, 0, 0], ["Al", "2b", 0, 0, 0.5], ["Al", "2c", 0, 0.5, 0.25], ["Se", "8g", 0.2279, 0.2307, 0.6377]], "relaxed_in": "r²SCAN", "starting_structure": "a measured one from the Crystallography Open Database"}, "values": {"mean_charges_e": {"Hg": 0.45, "Al": 2.22, "Se": -1.22}, "mean_basin_volumes_Å3": {"Hg": 26.1, "Al": 6.4, "Se": 36.0}}, "ground_state": {"method": "r²SCAN", "program": "our DFT code", "energy_above_hull_meV_per_atom": 0, "magnetic_order": "none"}, "notes_on_the_results": {"notes": ["The remaining notes are on the crystal's structure and ground state.", "Learned potentials relaxed some other structures of this formula and put them higher, and DFT didn't calculate them, so one may still be lower."]}, "run_times": {"this_property": ["Our DFT code, r²SCAN single point with Bader charges (7 atoms, 200 k-points): 16 s on 4 vCPUs (AMD EPYC)."]}}